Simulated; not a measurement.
{"formula": "Mn3CrO6", "space_group": "R-3", "property": "lattice thermal conductivity", "of": {"temperature_K": 300}, "method": {"name": "the phonons' Boltzmann equation with three-phonon, four-phonon and isotope scattering but none by spins, and wave-like tunnelling between branches, on forces from r²SCAN+U", "program": "The DFT code, phono3py 4.13 and FourPhonon 1.3, with our own scripts for the force constants", "known_error": "In our test of r²SCAN near 300 K on 44 crystals that are bonded in three dimensions, it lay typically 13% above single crystals' measured values and 50% above polycrystals', and one in ten was off by a factor of 2. None of those was a metal or a magnet, or held hydrogen."}, "notes": ["The crystal is taken as perfectly ordered, and any mixing of its elements on one kind of site, as in a solid solution, would usually lower the conductivity, and greatly if their masses differ widely.", "The conductivity is a mean over directions, for the perfect lattice as it is at 0 K, whether or not that survives to this temperature.", "The force constants were fitted to the forces in 70 randomly displaced supercells, with Born charges found by perturbation theory with PBEsol+U, on the crystal as relaxed in that, with a U of 2.8 eV on Cr and 3.9 eV on Mn.", "The forces are those of the ferromagnetic state that was calculated, at 0 K. Heat that the spins carry is left out, and so is their scattering of phonons. That scattering would lower the lattice's part, above all where the spins are disordered. In our test at 300 K, MnF₂, MnO and MnTe, and NiO and Fe₂O₃ with a U, came out at 0.7 to 1.4 times their measured conductivities, but Cr₂O₃ at 3.4 times.", "The strongest bonds set the cubic forces' share, which says little of a loosely held atom.", "The carriers' medians are weighted by the heat that each mode carries, and that of the free path needn't be the product of the other two. These medians follow whichever modes still carry the heat, so more scattering can raise them.", "Branches are counted from the lowest at each wavevector.", "The phonons' mesh has 375 wavevectors, and a listed mode's share of the heat is that of all its equivalent wavevectors together. The modes nearest Γ also stand for the longer waves that the mesh misses, so their shares, and those of the lowest frequencies, depend on the mesh.", "Tunnelling between branches is in the conductivity, and is left out of the shares of the heat and of the medians.", "The heat capacity and the diffusivity too are the vibrations' alone.", "Wavevectors q are in the reciprocal axes of the conventional cell.", "The remaining notes are on the crystal's structure and ground state.", "In our tests on oxides, the gap in r²SCAN with a U missed measured ones by 0.5 eV on average, and was about as often too wide as too narrow.", "r²SCAN+U can choose the wrong magnetic order, or give one to a crystal that really has none."], "caution": "The crystal's structure or ground state is in some doubt; see the notes after the results.", "values": {"conductivity_W_per_m_K": 7.4, "conductivity_by_axis_W_per_m_K": {"a": 7.3, "b": 7.3, "c": 7.5}, "isotopically_pure_conductivity_W_per_m_K": 7.4, "conductivity_in_100_nm_grains_W_per_m_K": 4.4, "conductivity_by_axis_within_one_100_nm_grain_W_per_m_K": {"a": 4.5, "b": 4.5, "c": 4.2}, "frequency_below_which_heat_is_carried_in_100_nm_grains_cm-1": {"50%": 89, "90%": 258}, "percent_of_heat_by_the_lowest_three_branches_in_100_nm_grains": 64, "lattice_thermal_diffusivity_mm2_per_s": 2.4, "isochoric_heat_capacity_MJ_per_m3_K": 3.06, "heat_carriers": {"median_free_path_nm": 73, "median_speed_km_per_s": 4.1, "median_lifetime_ps": 12, "percent_of_heat_capacity_that_carries_half_the_heat": 0.31}, "frequency_below_which_heat_is_carried_cm-1": {"50%": 70, "90%": 208}, "percent_of_heat_by_frequency_cm-1": {"0 to 50": 32, "50 to 100": 43, "100 to 150": 8, "150 to 200": 5, "200 to 250": 5, "250 to 300": 2, "over 300": 4}, "percent_of_heat_by_branch": {"1": 33, "2": 24, "3": 21, "4": 2, "5": 2, "6": 2, "7 to 60": 16}, "modes_that_carry_the_most_heat": [{"branch": 1, "at": "q = (1/5, 0, 0)", "equivalent_wavevectors": 6, "frequency_cm-1": 39, "speed_km_per_s": 4.3, "lifetime_ps": 66, "percent_of_heat": 11.5}, {"branch": 3, "at": "q = (1/5, 0, 0)", "equivalent_wavevectors": 6, "frequency_cm-1": 70, "speed_km_per_s": 7.5, "lifetime_ps": 13, "percent_of_heat": 6.6}, {"branch": 3, "at": "q = (0, 0, 1/5)", "equivalent_wavevectors": 2, "frequency_cm-1": 52, "speed_km_per_s": 7.4, "lifetime_ps": 40, "percent_of_heat": 5.4}, {"branch": 2, "at": "q = (1/5, 0, 0)", "equivalent_wavevectors": 6, "frequency_cm-1": 41, "speed_km_per_s": 4.5, "lifetime_ps": 28, "percent_of_heat": 5.4}, {"branch": 3, "at": "q = (1/5, 0, 1/5)", "equivalent_wavevectors": 6, "frequency_cm-1": 88, "speed_km_per_s": 7.2, "lifetime_ps": 11, "percent_of_heat": 4.1}, {"branch": 3, "at": "q = (0, 1/5, 1/5)", "equivalent_wavevectors": 6, "frequency_cm-1": 91, "speed_km_per_s": 7.4, "lifetime_ps": 9.5, "percent_of_heat": 3.8}, {"branch": 1, "at": "q = (0, 0, 1/5)", "equivalent_wavevectors": 2, "frequency_cm-1": 31, "speed_km_per_s": 4.4, "lifetime_ps": 78, "percent_of_heat": 3.6}, {"branch": 2, "at": "q = (0, 0, 1/5)", "equivalent_wavevectors": 2, "frequency_cm-1": 31, "speed_km_per_s": 4.4, "lifetime_ps": 78, "percent_of_heat": 3.6}], "heat_capacity_weighted_anharmonic_linewidth_percent_of_frequency": 1.8, "cubic_forces_at_classical_thermal_displacements_percent_of_harmonic": 14, "four_phonon_percent_of_heat_carrying_phonons_scattering": 7, "tunnelling_percent_of_conductivity": 9}, "structure": {"cell": {"a": 8.611, "c": 9.589}, "sites": [["Mn", "18f", 0.0376, 0.2796, 0.2011], ["Cr", "3a", 0, 0, 0], ["Cr", "3b", 0, 0, 0.5], ["O", "18f", 0.0028, 0.1983, 0.3929], ["O", "18f", 0.0035, 0.1804, 0.873]], "relaxed_in": "r²SCAN+U (U = 1.7 eV on Mn and 1 eV on Cr)", "starting_structure": "a calculated one from the Open Quantum Materials Database"}, "ground_state": {"method": "r²SCAN+U", "program": "dft", "energy_above_hull_meV_per_atom": 67, "magnetic_order": "ferromagnetic"}, "notes_on_the_results": {"notes": ["The conductivity would be 8% higher without four-phonon scattering, and unchanged in the relaxation-time approximation.", "Our own correction for the longest sound waves, which phono3py's mesh samples poorly, gives 19% of the conductivity.", "The grains' walls are taken to scatter every phonon. The conductivity in grains includes 0.64 W/(m K) of tunnelling, which was calculated again with the walls' scattering added to the modes' widths. The values by axis within one grain include tunnelling.", "Tunnelling isn't calculated again for the mean values without four-phonon scattering and with one isotope of each element, but is held at 0.64 W/(m K).", "By the fitted force constants, the lowest optical mode at Γ is 106 cm⁻¹, with 87% of its kinetic energy on Mn; and the lowest mode of the waves that double the cell, at q = (1/2, 0, 1/2), is 96 cm⁻¹, with 84% of its kinetic energy on Mn. A mode can be low because its atoms are heavy, so these shares needn't show which atom is held most loosely.", "A separate calculation of its harmonic spectrum, by frozen waves, found no imaginary mode at its own wavevectors.", "The remaining notes are on the crystal's structure and ground state.", "The crystal lies 67 meV per atom above another structure of this formula, one from our own calculations in space group Ia-3."]}, "run_times": {"this_property": ["Drawing of randomly displaced supercells: 3 s on 4 vCPUs (AMD EPYC).", "r²SCAN+U single point, 74 runs (spin-polarised): from 22 s (60 atoms, 2×2×2 k-mesh) to 2.0 min (100 atoms, 16 k-points) on 16 vCPUs (AMD EPYC), summing to 63 min.", "PBEsol+U single point, 4 runs (20 atoms, spin-polarised): from 7 s (32 k-points, light settings) to 13 s (54 k-points) on 4 vCPUs (AMD EPYC), summing to 40 s.", "PBEsol+U single point, 2 runs (20 atoms, spin-polarised): 8 s (196 k-points) and 17 s (256 k-points) on 16 vCPUs (AMD EPYC).", "PBEsol+U search for the lowest filling of the orbitals, 2 runs (20 atoms, 3×3×3 k-mesh, spin-polarised, light settings): 9 to 17 s each on 4 vCPUs (AMD EPYC).", "PBEsol+U relaxation (20 atoms, 108 k-points, spin-polarised, 6 steps): 12 s on 16 vCPUs (AMD EPYC).", "PBEsol+U single point with band energies, 3 runs (20 atoms, 196 k-points, spin-polarised): from 14 s (bands at 39 k-points) to 20 s (bands at 113 k-points) on 16 vCPUs (AMD EPYC), summing to 49 s.", "PBEsol+U DFPT permittivity and Born charges with their ground state (20 atoms, 196 k-points, further k-points of its own for the field's response, spin-polarised): 1.9 min on 16 vCPUs (AMD EPYC).", "phono3py and FourPhonon, phonon Boltzmann transport with three-phonon scattering and randomly sampled four-phonon processes, after a fit of force constants to given forces (20 atoms, 375 three-phonon q-points): 5.0 min on 16 vCPUs (AMD EPYC).", "Together these used 19 vCPU-hours."]}}